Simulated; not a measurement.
{"formula": "LuAlO3", "space_group": "I4/mcm", "property": "orbital make-up of the electronic states", "method": {"name": "r²SCAN, with Löwdin's projections of the states", "program": "our DFT code", "known_error": "In our tests on 61 crystals, our DFT code and VASP agreed within 0.05 eV on a centre and 1 point on a share nine times in ten, but another choice of orbitals often changes a share by 10 to 60% of itself, and typically moves a centre by 0.1 eV, or by 0.3 for an early metal's d and 0.7 for a metal's p."}, "notes": ["Our DFT code projects the states on free atoms' orbitals, made orthogonal by Löwdin's method, and our own script averages over energy, so counts and shares are approximate.", "A shell's centre is the mean energy of the middle 80% of its filled states, over all its element's atoms, and its marks are the means around their 10% and 90% points. Its count includes its share of the bonds, so a formally empty shell has one too.", "What a shell has below the lowest energy that is counted, as in the 2s bands of N, O and F, is left out, so its count can be short.", "Energies are from the valence-band top, and states are counted down to −12 eV. A shell may have gaps between its marks, so its centre is a mean and needn't be a level. Weight in a distant band can pull a mark far out, and the centre too.", "The shares of the highest filled and the lowest empty state are means over any states that are degenerate with them. Those within 0.3 eV can differ, since a flatter band nearby can outweigh that state.", "The rest of the states lies in shells that aren't named, such as most elements' outer s, or in no orbital, as between the atoms. Most metals' empty p shells aren't projected on, so their neighbours' counts and shares take in part of that weight.", "The d shell of Lu is wide enough to take in part of the neighbours' states, so its weight in the filled states can be too high.", "r²SCAN puts Lu's filled 4f levels too high, so their centre is too shallow, and their share of the highest filled states can be too high.", "These states are calculated without spin–orbit coupling, which would split Lu 4f.", "The remaining notes are on the crystal's structure and ground state.", "The gap in r²SCAN is typically 20 to 30% too narrow, by our tests."], "caution": "The crystal's structure or ground state is in some doubt; see the notes after the results.", "values": {"filled_shells": {"Lu 5d": {"electrons_per_atom": 1.1, "centre_eV": -2.83, "lower_mark_eV": -5.1, "upper_mark_eV": -0.6}, "Lu 4f": {"electrons_per_atom": 14.0, "centre_eV": -2.42, "lower_mark_eV": -2.7, "upper_mark_eV": -2.1}, "Al 3p": {"electrons_per_atom": 0.7, "centre_eV": -4.04, "lower_mark_eV": -5.6, "upper_mark_eV": -1.9}, "O 2p": {"electrons_per_atom": 5.1, "centre_eV": -2.32, "lower_mark_eV": -5.0, "upper_mark_eV": -0.4}}, "shares_within_0.3_eV_of_the_valence_band_top_percent": {"O 2p": 91, "Lu 5d": 4, "Lu 4f": 3, "the rest": 1}, "shares_within_0.3_eV_of_the_conduction_band_bottom_percent": {"Lu 5d": 89, "O 2p": 5, "the rest": 6}, "shares_of_the_highest_filled_state_percent": {"O 2p": 96, "Lu 5d": 2, "Lu 4f": 1, "Al 3p": 1, "the rest": 1}, "shares_of_the_lowest_empty_state_percent": {"Lu 5d": 90, "O 2p": 4, "the rest": 6}}, "structure": {"cell": {"a": 5.162, "c": 7.357}, "sites": [["Lu", "4b", 0, 0.5, 0.25], ["Al", "4c", 0, 0, 0], ["O", "4a", 0, 0, 0.25], ["O", "8h", 0.1855, 0.6855, 0]], "relaxed_in": "r²SCAN", "starting_structure": "a guess, made by putting other elements into another crystal's structure, and relaxing or resizing it with learned potentials"}, "ground_state": {"method": "r²SCAN", "program": "our DFT code", "energy_above_hull_meV_per_atom": 100, "magnetic_order": "none"}, "notes_on_the_results": {"notes": ["The remaining notes are on the crystal's structure and ground state.", "Another structure of this formula, one from the Materials Project in space group Pnma, lies 92 meV per atom below the crystal."]}, "run_times": {"this_property": ["Our DFT code, r²SCAN single point with density of states (10 atoms, 7×7×7 k-mesh, 15×15×15 k-mesh for the density of states): 11 s on 16 vCPUs (AMD EPYC)."]}}